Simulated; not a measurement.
{"formula": "NbCoAl2", "space_group": "P4/mmm", "property": "magnetic ground state among collinear orders", "method": {"name": "r²SCAN", "program": "dft", "known_error": "On metals of V to Ni other than oxides and halides in our tests, it told rightly whether a magnet has a net moment or is an antiferromagnet in 82 of 96, made strong magnets' net moments 14% too large on average, and gave moments to 13 of 22 that have no magnetic order. Its competing phases and elements may have used any of our builds. Put on one zero, their energies agreed within 0.13 meV per atom in nine of ten, but about one magnetic run in fifty ended in another state."}, "notes": ["The moments are spins alone, and a site's is that within a sphere whose radius is about 0.4 of its atom's shortest bond.", "r²SCAN puts the magnetic metals Cr, Fe and Co too low in energy beside many of their compounds, so one that has been made can seem unstable, most of all where that element is among its competing phases.", "Plain r²SCAN's moments in the antiferromagnetic metals that we tested were about right where the measured ones are large, but 1 to 2 μB too high where those are about 2 μB or less. Plain r²SCAN also gives moments, small or large, to many metals that have no magnetic order."], "caution": "Some of these results are doubtful; see the notes after them.", "values": {"magnetic_order": "antiferromagnetic", "kind_of_order_is_decided_in_this_method": true, "net_moment_μB_per_formula_unit": 0.0, "site_moments_μB": {"Co": [0.8, -0.8]}, "list_of_orders": [{"order": "the ground state's order (spins opposed in none of the Co–Co pairs at 2.87 Å, none at 4.05 Å and all at 6.80 Å)", "energy_meV_per_magnetic_atom": -9.2}, {"order": "spins opposed in none of the Co–Co pairs at 2.87 Å, none at 4.05 Å and half at 6.80 Å", "energy_meV_per_magnetic_atom": -2.8}, {"order": "parallel spins", "energy_meV_per_magnetic_atom": 0}, {"order": "spins opposed in half of the Co–Co pairs at 2.87 Å, all at 4.05 Å and all at 6.80 Å", "energy_meV_per_magnetic_atom": 19.1}]}, "structure": {"cell": {"a": 2.867, "c": 6.814}, "sites": [["Nb", "1a", 0, 0, 0], ["Co", "1b", 0, 0, 0.5], ["Al", "2h", 0.5, 0.5, 0.2984]], "relaxed_in": "r²SCAN", "starting_structure": "a calculated one from the Alexandria database"}, "ground_state": {"method": "r²SCAN", "program": "dft", "energy_above_hull_meV_per_atom": 27}, "notes_on_the_results": {"notes": ["By their coarse meshes of k-points, the list's energies can be several meV off.", "Spins are parallel out to 6.41 Å, and opposed in all of the Co–Co pairs at 6.81 Å and in all at 7.39 Å. The spins form alternating (001) layers, 6.8 Å apart.", "This is the lowest state found from nine collinear starts. The list's distances and energies, per Co, are from rougher runs with fewer k-points, on the structure relaxed from parallel spins. With the two compared states relaxed and with the full k-points, this state lies 7.6 meV per Co below parallel spins. The list leaves out further states, from +30 up."]}}